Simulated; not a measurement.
{"film": "amorphous In–Ga–Zn oxide (In:Ga:Zn = 2:3:1)", "defect": "one added H", "method": "Plane-wave PAW DFT in VASP 6.6.1, with the potentials In_d, Ga_d_GW, Zn, O and H, at 450 eV, in a periodic amorphous cell of about 72 metal atoms, made self-consistent at the one k-point (¼, ¼, ¼). Each run begins with a rough one in PBEsol, which in a charged cell gives a BRMIX warning, as it starts from neutral atoms. Every run is a single point at a structure that r²SCAN relaxed in our DFT code, in a cell that a learned potential had quenched. A defect's structure is a minimum from a search about one site. It needn't be the lowest there, nor its charge the stable one. The cell has one defect for about 100 O, and a uniform background cancels any charge. Its O are matched to the perfect film's by the least movement, which also names any vacant site, and a distance from the defect is from the nearest of that site and its H. r²SCAN and LAK are meta-GGAs, and HSE06 is a screened hybrid. A shift is a core electron's binding energy, as XPS sees it, less its element's mean in the perfect cell. An initial-state shift has no hole, and is that of the depth of r²SCAN's 1s level, for the metals too. A shift with the hole comes from the cost in total energy of taking an electron from one atom's O 1s, In 3d, Ga 2p or Zn 2p shell and out of the cell, while the valence electrons relax, without spin, and the atoms and the other core electrons are held. That cost less the 1s level's depth is set against its mean over eight O, or two atoms of that metal, drawn at random from the perfect cell, and the difference is added to the initial-state shift. A defect's cell is aligned with the perfect one on the levels of the half of the atoms that lie furthest from the defect. The atoms described are any hydroxyl's O, the nearest metal to any H on metal and, where electrons are trapped, the nearby metal or pair of metals whose spheres gain most s electrons in r²SCAN. Beside an H, those must also match the metals that hold the electrons in our DFT code. If that leaves no O or no metal, the most changed one is added, which is that within 4 Å whose 1s level the defect moves most, up or down. In, Ga and Zn count as bonded to O within 2.65, 2.35 and 2.5 Å, and to H within 2.45, 2.2 and 2.25, and H to O within 1.3.", "film's_making": "The film is modelled by 8 cubic, periodic and stoichiometric cells of 174 atoms, with no surface and no hydrogen of their own. A learned potential cooled each from a melt, at 10 K/ps from 1,900 to 700 K, at no pressure. r²SCAN relaxed the cells to zero pressure, though a cube keeps a shear stress of about 1 GPa, and aged them: it put a vacancy (neutral, and +2) or a proton at each O, or a hydride beside each metal atom, relaxed, undid that and relaxed again, and kept any form that was over 0.04 eV lower with no O–O or metal–metal bond. A wider search can still find lower ones. A sputtered or ALD film isn't made so, and its structure may differ.", "known_errors": "An initial-state shift can have the wrong sign beside a defect: in our first 450 or so defects, r²SCAN's hole added 0.4 to 1.0 eV at a hydroxyl, and took 0.3 to 1.0 eV from a metal with trapped electrons, 0.2 ± 0.1 from a hydride's metal and 0.1 ± 0.2 from an O beside a vacancy. Beside a charged defect that was alone, with no free carriers, the shifts would be roughly 0.2 eV higher for each positive charge and lower for each negative one, which can be 100% of them, and that isn't added. The few drawn atoms leave the zero of the shifts with a hole unsure by about 0.04 eV, or 8% of a shift of 0.5 eV. In five defects' cells, a cutoff of 600 eV or four k-points moved r²SCAN's shifts by at most 0.01 eV, or 2% of their mean size. Between gases, such shifts were within about 5% of those of PySCF with all electrons, though each metal had only two or three gases. No larger cell was tried, and no second code has repeated a film.", "lab_check": "Against hydroxyls' measured O 1s shifts in eight crystalline hydroxides and oxyhydroxides, r²SCAN's were 14% (0.16 eV) off on average, mostly too small, which passes our bar of 25%. LAK's and HSE06's were 12% off. In amorphous InGaZnO₄, ZnGa₂O₄ and ZnAl₂O₄, seven separations of O 1s from a metal's line, less the same in that metal's own oxide, were 92% (0.23 eV) off in r²SCAN, which misses that bar, though the sources themselves scatter by 0.1 to 0.3 eV. The shifts of metal–metal bonds in GaSe and InSe had the right sign and were 33% too small, but are too few for a test. No shift at a vacancy or a hydride was checked.", "series": "XPS shifts: added H atoms in amorphous In–Ga–Zn oxide (In:Ga:Zn = 2:3:1)", "cell": {"name": "cell 4, site 168", "atoms_with_no_defect": "In24 Ga36 Zn12 O102", "side_Å": 13.04, "film's_density_g/cm³": 5.81}, "charge": "−1", "hydrogen_is": "H on metal", "atoms_within_4_Å_of_the_defect_or_described_below,_by_their_numbers_in_this_cell,_xyz_in_Å": "H 174: 0.00 0.00 0.00; In 16: -0.63 -0.66 1.73; In 21: 0.36 1.67 -1.07; O 141: -2.27 -1.17 -0.04; Ga 50: -1.65 -0.84 -1.85; O 132: 1.29 0.14 2.30; O 168: -1.18 0.91 -2.22; O 100: 2.38 1.23 -0.65; O 104: -1.77 1.06 2.10; O 81: 0.63 2.95 0.52; O 135: 0.18 -2.63 1.72; Zn 64: -3.04 0.67 0.63; O 140: -0.38 -1.93 -2.51; In 10: 2.27 1.90 1.48; Ga 42: 3.11 -0.27 -1.45; In 15: 2.06 -2.68 0.90; O 99: 3.31 -1.70 -0.32; O 171: -3.10 2.15 -0.54; O 148: 2.31 -0.48 -3.05", "about_this_form": ["This form came from a search for H on metal, which usually isn't the lowest at this charge: in r²SCAN a hydroxyl beside a metal–metal bond is often lower."], "atoms": [{"line": "O 1s of atom 104", "is": "the most changed O within 4 Å", "neighbours_(and_how_many_O_each_metal_has)": "Ga at 1.80 Å (4 O), Zn at 1.98 Å (4 O), In at 2.09 Å (5 O)", "from_the_defect_Å": 2.94, "in_the_perfect_film": "Ga at 1.82 Å (4 O), Zn at 1.96 Å (4 O), In at 2.05 Å (5 O)", "moved_from_there_Å": 0.39, "initial-state_shift_in_r²SCAN_eV": -0.3, "of_which_the_change_from_the_perfect_film_eV": -0.24, "shift_with_the_hole_eV": {"r²SCAN": -0.3, "LAK": -0.3, "HSE06": -0.32}}, {"line": "In 3d of atom 16", "is": "the nearest metal to an H on metal", "neighbours": "O at 2.09, 2.14, 2.16, 2.21 and 2.47 Å; H at 1.96 Å; nearest metal Zn at 2.97 Å", "from_the_defect_Å": 1.96, "in_the_perfect_film": "O at 2.05, 2.08, 2.11, 2.14 and 2.42 Å; nearest metal Zn at 3.03 Å", "moved_from_there_Å": 0.26, "initial-state_shift_in_r²SCAN_eV": -0.03, "of_which_the_change_from_the_perfect_film_eV": -0.22, "shift_with_the_hole_eV": {"r²SCAN": -0.19, "LAK": -0.19, "HSE06": -0.19}}], "other_atoms_within_4_Å": {"columns": "the atom (and its neighbours), its distance from the defect in Å, its initial-state shift in r²SCAN, and the change in that from the perfect film, in eV", "rows": ["In 21 (4 O and 1 H, was 4 O) 2.02 -0.08 -0.05", "O 141 (InGa2Zn) 2.55 0.84 -0.21", "Ga 50 (4 O) 2.62 -0.12 0.01", "O 132 (In2Ga) 2.64 -0.23 -0.05", "O 168 (In2Ga) 2.67 -0.16 -0.10", "O 100 (In2Ga) 2.76 -0.29 -0.04", "O 81 (In3) 3.07 -0.50 -0.10", "O 135 (In3Zn, was In2Zn) 3.15 0.24 -0.07", "Zn 64 (4 O) 3.18 0.20 0.07", "O 140 (GaZn2) 3.19 -0.17 -0.10", "In 10 (6 O) 3.31 -0.24 -0.07", "Ga 42 (4 O) 3.45 -0.41 0.10", "In 15 (5 O) 3.50 0.17 0.07", "O 99 (InGa2) 3.74 0.47 0.20", "O 171 (In2Zn) 3.81 -0.20 0.17", "O 148 (GaZn2) 3.86 -0.66 -0.02"]}, "initial-state_shifts_in_r²SCAN_of_the_cell's_102_O": {"mean_change_from_the_perfect_film_of_the_11_within_4_Å_eV": -0.05, "greatest_eV": {"here": 0.84, "at_the_same_sites_in_the_perfect_film": 1.05}, "number_over_+0.8_eV": {"here": 2, "at_the_same_sites_in_the_perfect_film": 1}}, "rough_addition_to_the_shifts_beside_the_defect_if_it_were_alone,_with_no_background_or_free_carriers,_as_a_point_charge_in_the_film's_calculated_static_permittivity_eV": -0.2, "mean_seconds_for_one_hole_on_16_vCPUs,_with_the_last_two_starting_from_r²SCAN's_orbitals": {"the start in PBEsol": 263, "r²SCAN": 463, "LAK": 682, "HSE06": 3674}, "run_times": ["r²SCAN ground state, with core levels and field gradients, in VASP, 2 runs (174 to 175 atoms): 665 to 1,023 s each on 16 vCPUs (AMD EPYC, Intel Xeon).", "single points with a core hole in r²SCAN, then LAK, then HSE06, in VASP, 2 runs (175 atoms): 5,064 to 5,102 s each on 16 vCPUs (AMD EPYC).", "LAK ground state, with core levels and field gradients, in VASP (175 atoms): 1,054 s on 16 vCPUs (AMD EPYC).", "HSE06 ground state, with core levels and field gradients, in VASP (175 atoms): 3,715 s on 16 vCPUs (AMD EPYC)."]}